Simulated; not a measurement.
{"formula": "CdAs2", "space_group": "I4_122", "property": "point defect", "of": {"defect": "Si on As's site"}, "method": {"name": "DD-RSH-CAM supercell at one k-point, with the atoms held where r²SCAN+rVV10 left them after a search in PBEsol, and corrected for its size", "program": "VASP 6.6.1, with our DFT code for the band gap and the permittivities, our DFT code for the step to the valence-band top, and pydefect 0.10.1 for the correction", "known_error": "Four deep acceptors' levels were 0.4 to 1.2 eV deeper than measured. Any check of this hybrid's levels against measurement, here or in the notes, used r²SCAN's step from the supercell's highest filled level to the valence-band top. None was repeated with the hybrid's own step, which is used here. That step is calculated in our DFT code, and is taken to be the same in VASP."}, "notes": ["Charges from +1 to −1 were calculated, in a supercell of 48 atoms whose images lie 11.3 Å apart. There, at one mean-value k-point, away from Γ, VASP relaxed seven defect structures with PBEsol, and then, with r²SCAN+rVV10, the best at each charge that the defect held. A relaxation stops, often at its first step in the second functional, once it is predicted to gain under 4 meV more in the first or 8 meV in the second, and that gain is counted. One that runs out of steps may have up to 50 meV left. The size correction (after Kumagai and Oba) uses a static permittivity of 17.2 to 18.6 by axis.", "Only the nearest neighbours are listed, so longer bonds may be left out."], "caution": "Some of these results are doubtful; see the notes after them.", "values": {"host_band_gap_eV": 0.93, "stable_charges": [0, -1], "transition_levels": [{"charges": "0/-1", "above_valence_band_eV": null, "below_conduction_band_eV": null}]}, "structure": {"cell": {"a": 7.981, "c": 4.691}, "sites": [["Cd", "4a", 0, 0, 0], ["As", "8f", 0.4396, 0.25, 0.125]], "relaxed_in": "r²SCAN+rVV10", "starting_structure": "a calculated one from the Materials Project"}, "ground_state": {"method": "r²SCAN+rVV10", "program": "our DFT code", "energy_above_hull_meV_per_atom": 0, "magnetic_order": "none"}, "notes_on_the_results": {"notes": ["VASP then ran DD-RSH-CAM on three of the defect's structures and on the perfect cell, with the atoms held. Those are the states that were stable in r²SCAN or might become so, and the hybrid hasn't tested any other charge. The valence-band top is the perfect cell's highest level, moved by DD-RSH-CAM's own step from its k-point to the true top, and the gap of 0.9 eV is DD-RSH-CAM's by our DFT code. The step from the perfect cell's highest filled level to the valence-band top is 0.27 eV, by two DD-RSH-CAM runs in our DFT code on r²SCAN+rVV10's structures: the perfect supercell at its one k-point, and the crystal's own cell on a k-mesh. Having only one k-point shifts that level, usually downwards through the exact exchange, and counting the step from it cancels that error. DD-RSH-CAM's share of exact exchange falls from 100% at short range to 8% at long range, which is the inverse of the crystal's electronic permittivity, and is half way between at 0.4 Å.", "A carrier is widely spread in the hybrid. In so small a cell its exchange with itself and the size correction then make its level too deep, so that isn't settled. In our tests such acceptors came out 0.15 to 0.35 eV deeper than measured.", "As the Fermi level rises through the gap, the defect's charge goes from 0 to −1. (0/−1) isn't settled, and came out 0.17 eV above the valence-band top and 0.76 eV below the conduction-band bottom. No positive state was found to be stable in the gap (though the crossing (+1/0) lies only 0.02 eV inside the valence band).", "Counting from the valence-band top, the study from r²SCAN+rVV10's energies, in HSE06's gap of 0.9 eV, has (0/−1) shallow, about 0.01 eV from the valence-band top by a hydrogen-like model.", "At a charge of −1, it has 2 As at 2.38 Å and 2 Cd at 2.56 Å, where As had 2 As at 2.44 Å and 2 Cd at 2.70 Å. At a charge of 0, with one unpaired electron, it has 2 As at 2.37 Å and 2 Cd at 2.59 Å, where As had 2 As at 2.44 Å and 2 Cd at 2.70 Å.", "At a charge of 0 a carrier has a wide orbital, which in so small a cell gains up to 0.14 eV too much by exchange with itself, so it may be bound that much less.", "The remaining notes are on the crystal's structure and ground state.", "At its size, the gap in r²SCAN+rVV10 is typically 20 to 40% too narrow, by our tests, and can be under half the real one."]}, "run_times": {"this_property": ["Our DFT code, r²SCAN DFPT permittivity and Born charges with their ground state (6 atoms, 160 k-points, 1,215-point k-mesh for the density and further k-points of its own for the field's response): 2.8 min on 4 vCPUs (AMD EPYC).", "Our DFT code, RPA@r²SCAN dielectric matrix at one q-point with its ground state (6 atoms, 3 k-points, 1,341 empty bands, 150 eV screening cutoff): 13 s on 16 vCPUs (AMD EPYC).", "Our DFT code, DD-RSH-CAM single point (6 atoms, 6×6×6 k-mesh): 61 s on 16 vCPUs (AMD EPYC).", "Our DFT code, DD-RSH-CAM's screened stand-in single point with band energies (6 atoms, 6×6×6 k-mesh, bands at 3 k-points): 95 s on 16 vCPUs (AMD EPYC).", "Our DFT code, r²SCAN single point, 2 runs (6 atoms): 3 s (81 k-points) and 14 s (256 k-points) on 4 vCPUs (AMD EPYC).", "Our DFT code, r²SCAN single point with band energies, 3 runs (6 atoms): from 12 s (160 k-points, bands at 6 k-points) to 20 s (160 k-points, bands at 84 k-points) on 4 vCPUs (AMD EPYC), summing to 46 s.", "Our DFT code, HSE06 single point with band energies (6 atoms, 6×6×6 k-mesh, bands at 3 k-points): 85 s on 16 vCPUs (AMD EPYC).", "Our DFT code, r²SCAN DFPT Γ-point phonons, permittivity and Born charges with their ground state (6 atoms, 160 k-points, 1,215-point k-mesh for the density and further k-points of its own for the field's response): 59 s on 16 vCPUs (AMD EPYC).", "pydefect, finite-size charge corrections, 8 runs: 2 s each on 4 vCPUs (Intel Xeon), summing to 16 s.", "Our DFT code, DD-RSH-CAM single point of the perfect supercell for the step to the valence-band top (48 atoms, 1 k-point): 49 s on 16 vCPUs (Intel Xeon).", "Our DFT code, DD-RSH-CAM single point with band edges for the step to the valence-band top (6 atoms, 150 k-points): 49 s on 16 vCPUs (Intel Xeon).", "Its runs, timed or not, include those on the perfect crystal, and the semilocal search for the defect's structures."]}}